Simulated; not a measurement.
{"formula": "Tl2CeAcS4", "space_group": "P2/m", "property": "refractive index and optical absorption", "method": {"name": "r²SCAN+rVV10 by independent particles, moved to HSE06's gap, without excitons, local fields, phonons or spin–orbit coupling", "program": "dft", "known_error": "We have no test on magnets, and in our tests on 54 other crystals with direct gaps over 1.2 eV, it missed the refractive index measured below the gap by 3% on average."}, "notes": ["Spin–orbit coupling, which is left out, splits a partly filled f shell, and may change the gap and this spectrum markedly.", "The onsets share the error of HSE06's gap. We have no test on such magnets, and in our tests on 44 magnetic insulators of 3d metals HSE06 missed the measured gap by 0.7 eV on average.", "Coordinates of k are in the reciprocal axes of the conventional cell.", "The remaining notes are on the crystal's structure and ground state.", "r²SCAN leaves the 4f electron of trivalent Ce at the Fermi level, which can make an insulator a metal. A partly filled 4f shell has several states in r²SCAN, and a calculation can end in one that is up to 0.1 eV per atom above the lowest.", "r²SCAN+rVV10 can choose the wrong magnetic order, or give one to a crystal that really has none."], "caution": "Some of these results are doubtful; see the notes after them.", "values": {"refractive_index_at_long_wavelengths": 2.29, "electronic_permittivity": 5.27, "refractive_index_at_589_nm": 2.38, "birefringence_at_long_wavelengths": 0.006, "birefringence_at_589_nm": 0.008, "abbe_number": 21, "onset_of_direct_absorption_at_1_per_μm_eV": 2.99, "onset_above_band_gap_eV": 0.39, "onset_of_direct_absorption_at_10_per_μm_eV": 5.09, "direct_absorption_at_589_nm_per_μm": 0, "efficiency_of_an_ideal_solar_cell_0.5_μm_thick_by_direct_absorption_percent": 2.8}, "structure": {"cell": {"a": 7.457, "b": 4.305, "c": 7.761, "beta": 108.69}, "sites": [["Tl", "1a", 0, 0, 0], ["Tl", "1e", 0.5, 0.5, 0], ["Ce", "1f", 0, 0.5, 0.5], ["Ac", "1g", 0.5, 0, 0.5], ["S", "2m", 0.2269, 0, 0.7084], ["S", "2n", 0.2524, 0.5, 0.2875]], "relaxed_in": "r²SCAN+rVV10", "starting_structure": "a calculated one from the Alexandria database"}, "ground_state": {"method": "r²SCAN+rVV10", "program": "dft", "energy_above_hull_meV_per_atom": 29, "magnetic_order": "ferromagnetic", "kind_of_order_is_decided_in_this_method": false}, "notes_on_the_results": {"notes": ["Every transition is moved up by 1.91 eV, which makes the least direct gap 2.81 eV, as in HSE06. The band gap in HSE06 is 2.60 eV, and without phonons nothing is absorbed between the two.", "The transition across r²SCAN+rVV10's least direct gap, at the zone-boundary point k = (0, 0.5, 0.5), is forbidden or nearly so: its Kane energy 2|p|²/m is under 0.01 eV. The first transition at that point whose mean Kane energy is 1 eV or more lies 2.70 eV higher.", "Some polarisation reaches 1 per μm at 2.85 eV, and each has done so by 3.47 eV. But they don't all reach it at once until 4.50 eV.", "Up to 10 eV, the mean ε₂, smoothed by 0.1 eV, has a peak of 13 at 6.9 eV.", "Sunlight (AM1.5G) offers 5.0 mA/cm² above the band gap of 2.60 eV, of which a film 500 nm thick on a mirror, with no reflection at its front, absorbs 1.3 by direct transitions. With only the radiative loss of a perfect absorber with that gap, a film's efficiency would be 2.8%. That is as uncertain as the absorption near the edge.", "The shift exceeds the gap that it corrects, so the strength of the absorption near the edge is uncertain. Where that absorption is strong, the index is uncertain too, even at long wavelengths. In a magnet one shift for all transitions is crude, and those within an ion's own shell, which colour many such crystals, are missing. With Tl, spin–orbit coupling could lower the edge by anything from almost nothing to about 1.2 eV, and no value from this spectrum is corrected for that. If p, d or f levels of Tl form a band edge, spin–orbit coupling mixes them, which can brighten a weak or forbidden transition, though not one that parity forbids, and can shrink the spread between polarisations. r²SCAN+rVV10 misplaces the f levels of Ce, so the transitions from or to them are unreliable.", "The remaining notes are on the crystal's structure and ground state.", "The magnetic order is undecided, since the lowest states are too close to rank with confidence.", "The gap depends on the order: in r²SCAN+rVV10 and on the same k-points, another state, with opposed spins and no net moment, has a gap that is 0.09 eV wider.", "Beside the open 4f shell of trivalent Ce, the gap in r²SCAN+rVV10 usually opens at the 4f levels, and one of this size was typically a third of HSE06's in our tests."]}, "run_times": {"this_property": ["HSE06 single point with band energies (8 atoms, 45 k-points, bands at 10 k-points, spin-polarised): 10 min on 16 vCPUs (Intel Xeon).", "r²SCAN+rVV10 single point with independent-particle optics, 2 runs (8 atoms, 200 k-points, spin-polarised): 63 s (1 k-point for the optics, 38 empty bands) and 3.6 min (66 empty bands, k·p interpolation between the k-points) on 16 vCPUs.", "Together these used 4.0 vCPU-hours."]}}